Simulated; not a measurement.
{"formula": "CaAl4S7", "space_group": "Pmn2_1", "property": "point defect", "of": {"defect": "S vacancy", "site": ["S", "4b", 0.1191, 0.3064, 0.3114]}, "method": {"name": "DD-RSH-CAM supercell at one k-point, with the atoms held where r²SCAN left them after a search in PBEsol, and corrected for its size", "program": "VASP 6.6.1, with our DFT code for the band gap and the permittivities, and pydefect 0.10.1 for the correction", "known_error": "Seven anion vacancies' levels were 0.2 eV from measured ones on average."}, "notes": ["Only the nearest neighbours are listed, so longer bonds may be left out.", "The remaining notes are on the crystal's structure and ground state.", "The gap in r²SCAN is typically 20 to 30% too narrow, by our tests."], "caution": "Some of these results are doubtful; see the notes after them.", "structure": {"cell": {"a": 15.119, "b": 6.263, "c": 6.065}, "sites": [["Ca", "2a", 0, 0.0793, 0], ["Al", "4b", 0.1203, 0.6522, 0.2228], ["Al", "4b", 0.2493, 0.8352, 0.7341], ["S", "2a", 0, 0.812, 0.3603], ["S", "4b", 0.1184, 0.7286, 0.8612], ["S", "4b", 0.1191, 0.3064, 0.3114], ["S", "4b", 0.2448, 0.8176, 0.3543]], "relaxed_in": "r²SCAN", "starting_structure": "a guess, made by putting other elements into another crystal's structure, and relaxing or resizing it with learned potentials"}, "values": {"host_band_gap_eV": 5.49, "stable_charges": [2, 0, -2], "further_charges_may_be_stable": true, "transition_levels": [{"charges": "+2/0", "above_valence_band_eV": 2.19, "below_conduction_band_eV": 3.3}, {"charges": "0/-2", "above_valence_band_eV": 4.6, "below_conduction_band_eV": 0.89}]}, "ground_state": {"method": "r²SCAN", "program": "our DFT code", "energy_above_hull_meV_per_atom": 53, "magnetic_order": "none"}, "notes_on_the_results": {"notes": ["Charges from +2 to −2 were calculated, in a supercell of 96 atoms whose images lie 12.5 Å apart. There, at one mean-value k-point, away from Γ, VASP relaxed 17 defect structures with PBEsol, and then, with r²SCAN, the best at each charge that the defect held. A relaxation stops, often at its first step in the second functional, once it is predicted to gain under 4 meV more in the first or 8 meV in the second, and that gain is counted. One that runs out of steps may have up to 50 meV left. The size correction (after Kumagai and Oba) uses a static permittivity of 6.9 to 8.2 by axis. Of three sites it is on the one that is lowest at a charge of +2, by 0.33 and 0.72 eV in PBEsol. Its other charges were started only there, and on another site its levels may differ. Of the four sites that S has, only three were calculated.", "VASP then ran DD-RSH-CAM on five of the defect's structures and on the perfect cell, with the atoms held. Those are the states that were stable in r²SCAN or might become so, and the hybrid hasn't tested any other charge. The valence-band top is the perfect cell's highest level, moved by r²SCAN's step from its k-point to the true top, and the gap of 5.5 eV is DD-RSH-CAM's by our DFT code. DD-RSH-CAM's share of exact exchange falls from 100% at short range to 24% at long range, which is the inverse of the crystal's electronic permittivity, and is half way between at 0.4 Å.", "As the Fermi level rises through the gap, the defect's charge goes from +2 to 0, then −2. (+2/0) lies 2.19 eV above the valence-band top and 3.30 eV below the conduction-band bottom. It takes more than one electron at once (negative U), and there the charge +1 lies 0.43 eV higher. (0/−2) lies 4.60 eV above the valence-band top and 0.89 eV below the conduction-band bottom. It takes more than one electron at once, but there the charge −1 lies 0.03 eV higher, so near that a negative U isn't shown.", "Counting from the valence-band top, the study from r²SCAN's energies, in HSE06's gap of 4.5 eV, has (+2/0) at 1.66 eV; (0/−1) at 3.98 eV; (−1/−2) at 4.04 eV. That puts (+2/0) 2.86 eV, (0/−1) 0.54 eV and (−1/−2) 0.48 eV below HSE06's conduction-band bottom.", "At a charge of +2, one Al atom nearby moves 1.7 Å away from the site, and then has 4 S at 2.19 to 2.53 Å, while one other Al atom moves 1.5 Å away from the site. At a charge of 0, its 2 nearest Al (at first 2.23 Å away) move about 0.3 Å inwards. At a charge of −2, one Al atom nearby moves 1.4 Å, and then has 2 S at 2.38 Å and 1 Al at 2.65 Å.", "The study in r²SCAN has these doubts, which the hybrid hasn't tested. With the Fermi level at the conduction-band bottom, Al on S's site and a distant vacancy of Al together cost 1.0 eV less, so there this vacancy may turn into such a pair."]}, "run_times": {"this_property": ["Our DFT code, r²SCAN DFPT permittivity and Born charges with their ground state (24 atoms, 18 k-points, further k-points of its own for the field's response): 35 s on 16 vCPUs (Intel Xeon).", "Our DFT code, RPA@r²SCAN dielectric matrix at one q-point with its ground state (24 atoms, 2 k-points, 2,396 empty bands, 100 eV screening cutoff): 3.9 min on 16 vCPUs (Intel Xeon).", "Our DFT code, DD-RSH-CAM single point (24 atoms, 12 k-points): 2.0 min on 16 vCPUs (Intel Xeon).", "Our DFT code, DD-RSH-CAM's screened stand-in single point with band energies (24 atoms, 12 k-points, bands at 5 k-points): 4.5 min on 16 vCPUs (Intel Xeon).", "Our DFT code, r²SCAN single point (24 atoms, 18 k-points): 22 s on 4 vCPUs (AMD EPYC).", "Our DFT code, HSE06 single point with band energies (24 atoms, 12 k-points, bands at 5 k-points): 2.7 min on 16 vCPUs (AMD EPYC).", "Our DFT code, r²SCAN single point with band energies (24 atoms, 36 k-points, bands at 4 k-points): 35 s on 4 vCPUs (AMD EPYC).", "Our DFT code, r²SCAN DFPT Γ-point phonons, permittivity and Born charges with their ground state (24 atoms, 18 k-points, further k-points of its own for the field's response): 76 s on 16 vCPUs (AMD EPYC).", "pydefect, finite-size charge corrections, 20 runs: 2 to 4 s each on 4 vCPUs, summing to 44 s.", "Its runs, timed or not, include those on the perfect crystal, and the semilocal search for the defect's structures."]}}